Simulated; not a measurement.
{"formula": "Cs2Li3I5", "space_group": "C2/m", "property": "Seebeck coefficient against doping and temperature", "of": {"carriers": "electrons"}, "method": {"name": "Boltzmann equation at a constant relaxation time, on HSE06's bands with spin–orbit coupling, as our own script fitted them to its levels and r²SCAN's", "program": "The DFT code and BoltzTraP2 26.3.1", "known_error": "In our only tests with gaps over 1 eV in r²SCAN, on three oxides and TiCoSb, whose gaps reach 2.2 eV, it fell short of all 14 measured coefficients, typically by a third."}, "notes": ["BoltzTraP2 interpolated the bands from 137 k-points that symmetry leaves distinct, and misses further points near the edges by about 3 meV.", "Each mass is that of one parabolic band with as many electrons and the same conductivity or Seebeck coefficient.", "The values without an axis are for grains of all orientations side by side. In so low a symmetry the axes are the conductivity's principal ones, which are found anew at each doping and temperature.", "While one sign of carrier conducts, the coefficient depends on how the relaxation time changes with energy, and not on its length. The second set of values has scattering in proportion to the density of states, which in doped crystals missed measurements by more, nearly always falling short, and sometimes had the wrong sign.", "Doping only moves the Fermi level in the static crystal's bands, which is crude at 10²¹ per cm³. Phonon drag and polarons are left out, and whether the crystal can be so doped or so heated isn't calculated.", "The remaining notes are on the crystal's structure and ground state.", "The gap of a halide in r²SCAN+rVV10 is typically 25 to 35% too narrow, by our tests.", "With spin–orbit coupling a gap in r²SCAN+rVV10 is usually too narrow, so it needn't be nearer the real one than the gap without."], "caution": "Some of these results are doubtful; see the notes after them.", "structure": {"cell": {"a": 16.652, "b": 4.653, "c": 10.834, "beta": 115.58}, "sites": [["Cs", "4i", 0.1841, 0, 0.7256], ["Li", "2a", 0, 0, 0], ["Li", "4i", 0.4489, 0, 0.7071], ["I", "2d", 0, 0.5, 0.5], ["I", "4i", 0.1418, 0, 0.3079], ["I", "4i", 0.3972, 0, 0.0588]], "relaxed_in": "r²SCAN+rVV10", "starting_structure": "a calculated one from the Materials Project"}, "values": {"net_doping_per_cm3": [1e+18, 1e+19, 1e+20, 1e+21], "seebeck_coefficient_microvolt_per_K": {"300 K": [-347, -165, -68, null], "600 K": [-458, -268, -126, null], "900 K": [-534, -340, -173, null]}, "seebeck_coefficient_with_scattering_by_density_of_states_microvolt_per_K": {"300 K": [-295, -118, -1, null], "600 K": [-383, -192, -38, null], "900 K": [-440, -246, -77, null]}, "seebeck_coefficient_by_axis_microvolt_per_K": {"best conducting": {"300 K": [-348, -166, -65, null], "600 K": [-457, -266, -148, null], "900 K": [-559, -366, -203, null]}, "second": {"300 K": [-346, -164, -78, null], "600 K": [-467, -278, -115, null], "900 K": [-523, -328, -154, null]}, "third": {"300 K": [-348, -164, -59, null], "600 K": [-450, -258, -109, null], "900 K": [-515, -321, -149, null]}}, "conductivity_over_relaxation_time_1e18_per_ohm_m_s": {"300 K": [0.085, 0.83, 7.7, null], "600 K": [0.079, 0.78, 7.1, null], "900 K": [0.071, 0.71, 6.4, null]}, "conductivity_over_relaxation_time_by_axis_1e18_per_ohm_m_s": {"best conducting": {"300 K": [0.091, 0.88, 8.6, null], "600 K": [0.085, 0.84, 7.9, null], "900 K": [0.079, 0.79, 7.8, null]}, "second": {"300 K": [0.086, 0.83, 7.9, null], "600 K": [0.081, 0.8, 7.6, null], "900 K": [0.075, 0.74, 6.5, null]}, "third": {"300 K": [0.079, 0.77, 6.6, null], "600 K": [0.071, 0.7, 5.8, null], "900 K": [0.06, 0.59, 5.0, null]}}, "fermi_level_above_the_conduction_band_bottom_eV": {"300 K": [-0.04, 0.04, 0.21, null], "600 K": [-0.14, -0.01, 0.18, null], "900 K": [-0.27, -0.08, 0.14, null]}, "conductivity_mass_in_electron_masses": {"300 K": [0.33, 0.34, 0.37, null], "600 K": [0.36, 0.36, 0.4, null], "900 K": [0.39, 0.4, 0.44, null]}, "seebeck_mass_in_electron_masses": {"300 K": [0.32, 0.33, 0.5, null], "600 K": [0.38, 0.39, 0.52, null], "900 K": [0.46, 0.47, 0.54, null]}, "highest_power_factor_over_relaxation_time_1e10_W_per_m_K2_s": {"300 K": 4.0, "600 K": 12, "900 K": 21}, "doping_at_that_power_factor_per_cm3": {"300 K": 2e+20, "600 K": 2e+20, "900 K": 2e+20}, "seebeck_coefficient_at_that_power_factor_microvolt_per_K": {"300 K": -57, "600 K": -104, "900 K": -132}, "with_a_coefficient_of_at_least_100_microvolt_per_K": {"highest_power_factor_over_relaxation_time_1e10_W_per_m_K2_s": {"300 K": 2.5}, "doping_at_that_power_factor_per_cm3": {"300 K": 3e+19}, "seebeck_coefficient_at_that_power_factor_microvolt_per_K": {"300 K": -100}}, "gap_of_these_bands_eV": 4.67}, "ground_state": {"method": "r²SCAN+rVV10", "program": "dft", "energy_above_hull_meV_per_atom": 0, "magnetic_order": "none"}, "notes_on_the_results": {"notes": ["The bands are r²SCAN's, corrected by a fit to HSE06's own levels at 49 k-points. Near the edges the fit misses a point that is left out of it by about 7 meV, on average.", "The bands have a gap of 4.67 eV, against a gap of 4.39 eV in r²SCAN with spin–orbit coupling.", "Within 0.3 eV of their bottom, the conduction bands have minima at Γ (one valley) and at the zone-boundary point k = (1, 0, 0) (one valley, 0.20 eV higher). Here k is in the reciprocal axes of the conventional cell. Near the conduction band's bottom the fit misses one of HSE06's own levels by 37 meV, so a valley there may be only the fit's, and the electrons' masses and coefficients may be well off. Valleys with a barrier of under 15 meV between them count as one.", "A null Seebeck coefficient at one doping is where the Fermi level would lie over 0.5 eV beyond the gap, which wasn't calculated.", "The highest power factor is sought among the dopings of 10¹⁷ to 10²¹ per cm³ that give the coefficient the carriers' own sign, and leave the Fermi level within 0.5 eV of the gap. At 300 K its coefficient is under 100 μV/K in size, so the carriers' own conduction of heat would leave a poor thermoelectric."]}, "run_times": {"this_property": ["r²SCAN single point, 2 runs (10 atoms): 10 s (30 k-points) and 18 s (108 k-points) on 4 vCPUs (AMD EPYC).", "r²SCAN single point with band energies (10 atoms, 30 k-points, bands at 63 k-points): 10 s on 16 vCPUs (AMD EPYC).", "r²SCAN single point with band energies (10 atoms, 30 k-points, bands at 10 k-points): 12 s on 4 vCPUs (AMD EPYC).", "r²SCAN+SOC single point with band energies, 6 runs (10 atoms, 30 k-points): from 11 s (bands at 7 k-points) to 45 s (bands at 92 k-points) on 16 vCPUs (AMD EPYC), summing to 2.5 min.", "Gaussian-process model of a hybrid's correction to the bands, 4 runs: 1 to 2 s each on 4 vCPUs (Intel Xeon), summing to 6 s.", "HSE06+SOC single point with band energies, 3 runs (10 atoms, 16 k-points, light settings): from 93 s (bands at 12 k-points) to 2.1 min (bands at 18 k-points) on 16 vCPUs (AMD EPYC), summing to 5.4 min.", "BoltzTraP2, band interpolation and Boltzmann transport (10 atoms, 12 bands, 137 irreducible k-points): 4 s on 4 vCPUs (Intel Xeon).", "BoltzTraP2, band interpolation and search for valleys (10 atoms, 12 bands, 137 irreducible k-points): 2 s on 4 vCPUs (Intel Xeon).", "Together these used 2.2 vCPU-hours."]}}